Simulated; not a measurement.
{"formula": "KNi3AlSi3O10(OH)2", "space_group": "P1", "property": "magnetic ground state among collinear orders", "method": {"name": "r²SCAN+U (U = 2.4 eV on Ni)", "program": "dft", "known_error": "On oxides and halides with a U in our tests, it told rightly whether a magnet has a net moment or is an antiferromagnet in 158 of 184, missed measured ordered moments by 0.3 μB on average, and gave an order to 10 of 11 that really have none. Its competing phases and elements may have used any of our builds. Put on one zero, their energies agreed within 0.13 meV per atom in nine of ten, but about one magnetic run in fifty ended in another state."}, "notes": ["The moments are spins alone, and a site's is that within a sphere whose radius is about 0.4 of its atom's shortest bond.", "A label such as Ni1 counts that element's sites, in the structure's order.", "In our tests on oxides of divalent Mn or Ni, the gap in r²SCAN with a U was mostly too narrow, by up to 1.8 eV."], "caution": "Some of these results are doubtful; see the notes after them.", "values": {"magnetic_order": "ferromagnetic", "kind_of_order_is_decided_in_this_method": false, "net_moment_μB_per_formula_unit": 6.0, "magnetisation_T": 0.28, "site_moments_μB": {"Ni1": 1.7, "Ni2": 1.7, "Ni3": 1.7, "O1": 0.06, "O3": 0.07, "O4": 0.13, "O9": 0.1, "O10": 0.07, "O12": 0.05}, "list_of_orders": [{"order": "spins opposed in none of the Ni1–Ni2 pairs at 3.02 Å, none of the Ni1–Ni3 pairs at 3.04 Å, none of the Ni1–Ni2 pairs at 3.05 Å and all of the Ni1–Ni3 pairs at 10.40 Å", "energy_meV_per_magnetic_atom": 0.0}, {"order": "parallel spins", "energy_meV_per_magnetic_atom": 0}, {"order": "spins opposed in half of the Ni1–Ni2 pairs at 3.02 Å, 1/4 of the Ni1–Ni3 pairs at 3.04 Å, half of the Ni1–Ni2 pairs at 3.05 Å and all of the Ni1–Ni3 pairs at 10.40 Å", "energy_meV_per_magnetic_atom": 3.0}, {"order": "spins opposed in all of the Ni1–Ni2 pairs at 3.02 Å, none of the Ni1–Ni3 pairs at 3.04 Å, none of the Ni1–Ni2 pairs at 3.05 Å and all of the Ni1–Ni3 pairs at 10.40 Å", "energy_meV_per_magnetic_atom": 4.4}]}, "structure": {"cell": {"a": 5.287, "b": 5.288, "c": 10.414, "alpha": 80.18, "beta": 85.44, "gamma": 60.01}, "sites": [["K", "1a", 0.0064, -0.0077, 0.0076], ["Ni", "1a", 0.0013, 0.4936, 0.5286], ["Ni", "1a", 0.3357, 0.8193, 0.5285], ["Ni", "1a", 0.663, 0.1576, 0.5289], ["Al", "1a", 0.3375, 0.3983, 0.7942], ["H", "1a", 0.9878, 0.8944, 0.3297], ["H", "1a", 1.0034, 0.0952, 0.7155], ["Si", "1a", 0.3304, 0.2477, 0.2595], ["Si", "1a", 0.6704, 0.7305, 0.7978], ["Si", "1a", 0.664, 0.5821, 0.2594], ["O", "1a", 0.0017, 0.1257, 0.6219], ["O", "1a", -0.0036, 0.4376, 0.1997], ["O", "1a", 0.3325, 0.1927, 0.415], ["O", "1a", 0.3357, 0.4564, 0.6245], ["O", "1a", 0.4311, 0.6322, 0.8529], ["O", "1a", 0.4942, 0.9357, 0.1993], ["O", "1a", 0.498, 0.4334, 0.2006], ["O", "1a", 0.5921, 0.0312, 0.8527], ["O", "1a", 0.6674, 0.7861, 0.6368], ["O", "1a", 0.6672, 0.5301, 0.4148], ["O", "1a", 0.9911, 0.4711, 0.8523], ["O", "1a", 0.995, 0.8627, 0.4231]], "relaxed_in": "r²SCAN+U (U = 2.4 eV on Ni)", "starting_structure": "a calculated one from the Materials Project"}, "ground_state": {"method": "r²SCAN+U", "program": "dft", "energy_above_hull_meV_per_atom": 0}, "notes_on_the_results": {"notes": ["By their coarse meshes of k-points, the list's energies can be several meV off.", "The magnetic order is undecided, since the lowest states are too close to rank with confidence. One of them has opposed spins and no net moment, and the values are for another.", "This is the lowest state found from 34 collinear starts. The list's distances and energies, per Ni, are from rougher runs with fewer k-points, on the structure relaxed from parallel spins. With the full k-points, and relaxed only where that promised a gain, the best other state lies within 0.1 meV per Ni of it. In the rougher runs, an opposed order at +3.0 meV per Ni has a gap in r²SCAN+U that is 0.07 eV wider than parallel spins'. The list leaves out further states, from +3.3 up."]}}